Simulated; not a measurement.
{"material": "ZrH on Si(110)", "family": "metallic compounds on silicon and germanium", "design": {"semiconductor": "Si", "face": "(110)", "contact": "ZrH"}, "name": "ZrH on Si(110)", "semiconductor": "Si", "semiconductor_face": "(110)", "contact": "ZrH", "contact_structure": "relaxed from COD 1540981", "contact_space_group": "P4_2/mmc", "spin": "none, so any magnetic order is left out", "terminating_element": null, "segregated_element": null, "method": "Periodic cells of alternating semiconductor and contact, each with two interfaces and its own orientation of the contact, which takes the strain. The learned potential PET-MAD chose each cell's endings and arrangement. Our DFT code then relaxed all but the semiconductor's middle in r²SCAN (PAW, 480 eV). A barrier joins r²SCAN's Fermi level to the bulk's HSE06 band edges through the electrostatic potential in that middle, with spin–orbit coupling in the valence edge. It and the interface energy are means of the cell's two interfaces. The interface energy is against the bulk semiconductor and the strained contact, whose strain energy is the learned potential's, at the chemical potentials given, which are in the middle of any range that is left free, and against the pure element for any added atoms. That with no reservoir has each cell at the potentials that favour it least, of those that the two crystals allow. A relaxation has settled once its forces are under 0.12 eV/Å and the next step promises under 0.03 eV, or once they are under 0.35 eV/Å and two steps have gained under 0.03 eV.", "check_against_measurements": {"summary": "This method failed its comparison with measurements on such contacts. Against published barriers of 12 compound contacts on Si and Ge, half of them sputtered nitrides and most with one reading, it was 0.30 eV off (root mean square). The difference between two contacts was 0.36 eV off, which is worse than the 0.26 eV of predicting none, and had the right sign in only 7 of 18 pairs that differ by 0.2 eV or more. Three of the nitrides, including the worst miss, had an amorphous layer at the interface, which the calculation lacks, but it fails without them too. SiGe and interface energies are unchecked. So these values are this method's, and aren't known to be a real contact's.", "properties": {}}, "notes": ["every interface is clean and at 0 K; the search lets the outer 3 to 4 Å of each crystal mix, which for a reactive metal can take up most or all of the contact, as that may be only 11 Å thick", "the search is short and can miss the lowest arrangement, and the barriers have no image lowering or band bending", "the k-mesh is shifted to leave out the zone's centre, so states at a band's very edge aren't sampled; a negative barrier means that the Fermi level lies in the band, and its size is rough", "VASP supplied the band edges' small steps from the k-mesh to the true extrema, and the spin–orbit shift"], "caution": "Some of these results are doubtful; see the notes after them.", "electron_barrier_eV": 0.37, "hole_barrier_eV": 0.75, "hse06_band_gap_eV": 1.12, "interface_energy_J_per_m2": -0.21, "interface_energy_with_no_reservoir_J_per_m2": 0.23, "values_are": "means over the cells", "cells_without_a_result": 0, "barrier_standard_error_eV": 0.14, "barrier_standard_error_is": "from the 0.14 eV by which such a contact's cells usually scatter", "chemical_potentials_against_the_elements_eV": {"Si": 0.0, "Zr": -0.49, "H": -0.49}, "cells": [{"contact_face": "(100)", "contact_strains_percent": [2.5, -5.2], "area_angstrom2": 62.8, "formula": "H32Si78Zr39", "electron_barrier_eV": 0.37, "hole_barrier_eV": 0.75, "interface_energy_J_per_m2": -0.21, "depth_of_the_deepest_atom_whose_bonding_differs_from_the_bulks_angstrom": 4.0, "k_mesh": [4, 4, 1], "largest_force_eV_per_angstrom": 0.094, "relaxation_settled": true, "thickest_mixed_layer_angstrom": 3.7, "contact_atoms": 71, "contact_atoms_over_3.6_angstrom_from_the_semiconductors": 37, "structure_from_the_learned_potential": {"lattice_angstrom": [[3.846, 5.44, 0.0], [-7.693, 5.44, 0.0], [-1.761, -2.038, 39.032]], "species": ["H", "H", "H", "H", "H", "Zr", "Zr", "H", "Zr", "H", "H", "Zr", "Si", "Si", "Si", "Zr", "Zr", "Si", "Zr", "Zr", "Zr", "Si", "Si", "Si", "Si", "Zr", "Si", "Si", "Si", "Si", "Si", "Si", "Si", "Si", "Si", "Si", "Si", "Si", "Si", "Si", "Si", "Si", "Si", "Si", "Si", "Si", "Si", "Si", "Si", "Si", "Si", "Si", "Si", "Si", "Si", "Si", "Si", "Si", "Si", "Si", "Si", "Si", "Si", "Si", "Si", "Si", "Si", "Si", "Si", "Si", "Si", "Si", "Si", "Si", "Si", "Si", "Si", "Si", "Si", "Si", "Si", "Si", "Si", "Si", "Si", "Si", "Si", "Si", "Si", "Si", "Si", "Zr", "Zr", "Si", "Si", "Si", "Si", "Zr", "Zr", "Zr", "Si", "Zr", "H", "H", "H", "H", "Zr", "H", "Zr", "H", "Zr", "H", "H", "Zr", "Zr", "Zr", "Zr", "Zr", "Zr", "Zr", "Zr", "H", "H", "H", "H", "H", "H", "H", "H", "Zr", "Zr", "Zr", "Zr", "Zr", "Zr", "Zr", "Zr", "H", "H", "H", "H", "H", "H", "H", "H", "Zr", "Zr", "Zr", "Zr"], "cartesian_positions_angstrom": [[0.944, 7.169, -16.145], [-4.888, 11.371, -16.093], [-2.919, 5.804, -16.158], [0.932, 3.051, -16.191], [-1.46, 3.02, -15.128], [-1.895, 8.992, -14.661], [0.165, 3.93, -14.515], [-3.688, 3.031, -14.41], [-3.683, 6.382, -14.362], [-1.779, 6.975, -14.388], [-0.069, 5.933, -14.429], [-2.153, 1.479, -14.185], [-4.258, 10.338, -13.614], [-5.44, 8.059, -13.375], [-5.828, 5.588, -13.0], [-3.772, 3.949, -12.509], [-1.179, 6.323, -12.399], [-1.129, 3.666, -12.341], [-3.105, 8.868, -11.598], [0.008, 1.434, -11.69], [1.473, 4.46, -11.537], [-3.685, 6.245, -11.126], [1.169, 7.252, -11.48], [-4.798, 4.344, -10.0], [-5.502, 7.525, -10.117], [-2.009, 4.083, -9.902], [-1.942, 7.02, -9.65], [0.032, 5.806, -9.598], [-3.199, 10.763, -9.606], [-1.59, 1.196, -9.432], [-3.893, 3.973, -7.732], [-5.676, 8.258, -7.846], [0.012, 4.111, -7.77], [-1.987, 8.106, -7.571], [-3.772, 9.625, -7.625], [-1.873, 2.656, -7.59], [-1.939, 6.728, -5.718], [-5.742, 6.882, -5.854], [-1.929, 1.308, -5.702], [-3.88, 5.418, -5.82], [0.049, 0.06, -5.72], [-0.013, 5.406, -5.788], [-3.846, 4.08, -3.846], [-3.846, 9.519, -3.846], [0.0, 4.08, -3.846], [-1.923, 8.159, -3.846], [1.923, 2.72, -3.846], [-1.923, 2.72, -3.846], [-1.923, 6.8, -1.923], [-5.77, 6.8, -1.923], [-1.923, 1.36, -1.923], [-3.846, 5.44, -1.923], [0.0, 0.0, -1.923], [0.0, 5.44, -1.923], [-3.846, 4.08, 0.0], [-3.846, 9.519, 0.0], [0.0, 4.08, 0.0], [-1.923, 8.159, 0.0], [1.923, 2.72, 0.0], [-1.923, 2.72, 0.0], [-1.923, 6.8, 1.923], [-5.77, 6.8, 1.923], [-1.923, 1.36, 1.923], [-3.846, 5.44, 1.923], [0.0, 0.0, 1.923], [0.0, 5.44, 1.923], [-3.846, 4.08, 3.846], [-3.846, 9.519, 3.846], [0.0, 4.08, 3.846], [-1.923, 8.159, 3.846], [1.923, 2.72, 3.846], [-1.923, 2.72, 3.846], [-1.905, 6.808, 5.771], [-5.782, 6.797, 5.786], [-1.94, 1.329, 5.752], [-3.84, 5.485, 5.752], [-0.01, -0.016, 5.77], [-0.01, 5.408, 5.783], [-1.975, 2.726, 7.639], [-1.904, 8.238, 7.652], [-0.007, 3.993, 7.686], [-3.875, 9.514, 7.699], [-3.826, 4.177, 7.692], [-5.759, 8.096, 7.764], [1.746, 6.821, 9.544], [3.712, 5.471, 9.592], [-0.098, 5.279, 9.636], [-1.521, 7.134, 9.699], [-5.9, 6.763, 9.76], [-4.096, 5.267, 9.834], [-3.914, 3.161, 10.712], [-2.616, 9.509, 11.51], [1.895, 5.12, 11.628], [-3.054, 6.774, 11.437], [-4.918, 8.118, 11.524], [-0.577, 4.258, 11.799], [-1.984, 2.286, 11.828], [0.652, 1.66, 12.55], [-0.783, 7.019, 12.853], [-3.024, 4.496, 12.875], [-4.247, 10.261, 13.738], [-3.967, 7.474, 14.152], [-5.802, 6.587, 14.287], [-1.9, 7.867, 14.428], [0.095, 2.357, 14.414], [-1.817, 3.793, 14.467], [0.284, 4.381, 14.482], [0.058, 6.423, 14.581], [-1.853, 1.656, 14.568], [-3.799, 5.379, 14.525], [-5.639, 4.504, 14.603], [1.356, 5.516, 15.862], [-2.912, 6.585, 16.061], [-2.777, 4.503, 16.133], [1.039, 1.7, 16.123], [-0.953, 7.22, 16.167], [2.998, 4.408, 16.328], [0.108, 4.44, 17.841], [-3.785, 7.173, 17.836], [-1.826, 1.744, 17.883], [-5.695, 4.465, 17.898], [-3.775, 5.129, 17.818], [0.108, 2.397, 17.832], [-1.858, 7.871, 17.873], [2.029, 5.13, 18.0], [-1.831, 3.779, 17.806], [-5.696, 6.494, 17.829], [0.079, 6.51, 17.817], [-3.744, 9.191, 18.002], [-2.79, 4.458, 19.475], [1.068, 1.732, 19.509], [-0.872, 7.18, 19.507], [2.986, 4.442, 19.68], [0.147, 4.444, 21.16], [-3.809, 7.208, 21.244], [-1.79, 1.721, 21.137], [-5.731, 4.453, 21.23], [-3.759, 5.14, 21.143], [0.152, 2.404, 21.208], [-1.861, 7.833, 21.184], [2.055, 5.127, 21.36], [-1.794, 3.766, 21.103], [-5.73, 6.499, 21.233], [0.13, 6.505, 21.157], [-3.821, 9.262, 21.443], [-2.746, 4.407, 22.797], [1.093, 1.793, 22.971], [-0.834, 7.188, 22.853], [3.025, 4.416, 23.382]]}, "structure_relaxed_in_r2scan": {"lattice_angstrom": [[3.846, 5.44, 0.0], [-7.693, 5.44, 0.0], [-1.745, -2.013, 39.009]], "species": ["H", "H", "H", "H", "H", "Zr", "Zr", "H", "Zr", "H", "H", "Zr", "Si", "Si", "Si", "Zr", "Zr", "Si", "Zr", "Zr", "Zr", "Si", "Si", "Si", "Si", "Zr", "Si", "Si", "Si", "Si", "Si", "Si", "Si", "Si", "Si", "Si", "Si", "Si", "Si", "Si", "Si", "Si", "Si", "Si", "Si", "Si", "Si", "Si", "Si", "Si", "Si", "Si", "Si", "Si", "Si", "Si", "Si", "Si", "Si", "Si", "Si", "Si", "Si", "Si", "Si", "Si", "Si", "Si", "Si", "Si", "Si", "Si", "Si", "Si", "Si", "Si", "Si", "Si", "Si", "Si", "Si", "Si", "Si", "Si", "Si", "Si", "Si", "Si", "Si", "Si", "Si", "Zr", "Zr", "Si", "Si", "Si", "Si", "Zr", "Zr", "Zr", "Si", "Zr", "H", "H", "H", "H", "Zr", "H", "Zr", "H", "Zr", "H", "H", "Zr", "Zr", "Zr", "Zr", "Zr", "Zr", "Zr", "Zr", "H", "H", "H", "H", "H", "H", "H", "H", "Zr", "Zr", "Zr", "Zr", "Zr", "Zr", "Zr", "Zr", "H", "H", "H", "H", "H", "H", "H", "H", "Zr", "Zr", "Zr", "Zr"], "cartesian_positions_angstrom": [[0.934, 7.173, -16.125], [-4.937, 11.354, -16.046], [-2.918, 5.805, -16.102], [0.887, 3.039, -16.174], [-1.447, 2.957, -15.196], [-1.893, 9.056, -14.767], [0.119, 3.945, -14.515], [-3.706, 2.982, -14.392], [-3.667, 6.405, -14.302], [-1.799, 7.063, -14.32], [-0.105, 5.936, -14.289], [-2.146, 1.426, -14.174], [-4.272, 10.277, -13.626], [-5.532, 8.01, -13.386], [-5.824, 5.584, -13.019], [-3.804, 3.927, -12.486], [-1.142, 6.277, -12.354], [-1.176, 3.579, -12.338], [-3.089, 8.861, -11.614], [-0.024, 1.341, -11.694], [1.42, 4.424, -11.548], [-3.681, 6.232, -11.102], [1.174, 7.24, -11.469], [-4.789, 4.288, -10.016], [-5.559, 7.496, -10.112], [-2.006, 4.061, -9.886], [-1.958, 6.942, -9.612], [0.055, 5.75, -9.601], [-3.133, 10.76, -9.599], [-1.598, 1.187, -9.416], [-3.904, 4.003, -7.749], [-5.683, 8.256, -7.841], [0.02, 4.117, -7.728], [-1.98, 8.101, -7.587], [-3.772, 9.618, -7.646], [-1.871, 2.675, -7.563], [-1.943, 6.734, -5.72], [-5.742, 6.884, -5.846], [-1.917, 1.308, -5.698], [-3.883, 5.42, -5.82], [0.059, 0.047, -5.73], [-0.013, 5.413, -5.774], [-3.846, 4.08, -3.846], [-3.846, 9.519, -3.846], [0.0, 4.08, -3.846], [-1.923, 8.159, -3.846], [1.923, 2.72, -3.846], [-1.923, 2.72, -3.846], [-1.923, 6.8, -1.923], [-5.77, 6.8, -1.923], [-1.923, 1.36, -1.923], [-3.846, 5.44, -1.923], [0.0, 0.0, -1.923], [0.0, 5.44, -1.923], [-3.846, 4.08, 0.0], [-3.846, 9.519, 0.0], [0.0, 4.08, 0.0], [-1.923, 8.159, 0.0], [1.923, 2.72, 0.0], [-1.923, 2.72, 0.0], [-1.923, 6.8, 1.923], [-5.77, 6.8, 1.923], [-1.923, 1.36, 1.923], [-3.846, 5.44, 1.923], [0.0, 0.0, 1.923], [0.0, 5.44, 1.923], [-3.846, 4.08, 3.846], [-3.846, 9.519, 3.846], [0.0, 4.08, 3.846], [-1.923, 8.159, 3.846], [1.923, 2.72, 3.846], [-1.923, 2.72, 3.846], [-1.902, 6.813, 5.776], [-5.799, 6.797, 5.793], [-1.947, 1.336, 5.75], [-3.844, 5.492, 5.738], [-0.022, -0.02, 5.756], [-0.009, 5.404, 5.787], [-1.982, 2.73, 7.632], [-1.908, 8.252, 7.653], [-0.016, 4.006, 7.704], [-3.902, 9.49, 7.657], [-3.829, 4.194, 7.677], [-5.787, 8.068, 7.788], [1.756, 6.798, 9.511], [3.695, 5.416, 9.532], [-0.123, 5.303, 9.653], [-1.506, 7.171, 9.716], [-5.949, 6.747, 9.81], [-4.064, 5.317, 9.798], [-3.918, 3.242, 10.748], [-2.636, 9.62, 11.518], [1.908, 5.154, 11.612], [-3.039, 6.772, 11.477], [-4.905, 8.15, 11.591], [-0.561, 4.254, 11.844], [-1.955, 2.298, 11.816], [0.671, 1.705, 12.634], [-0.751, 6.997, 12.798], [-3.013, 4.48, 12.961], [-4.282, 10.238, 13.74], [-3.903, 7.421, 14.209], [-5.781, 6.578, 14.333], [-1.857, 7.871, 14.391], [0.065, 2.382, 14.456], [-1.803, 3.81, 14.521], [0.295, 4.39, 14.504], [0.063, 6.431, 14.522], [-1.86, 1.697, 14.556], [-3.792, 5.334, 14.574], [-5.657, 4.511, 14.635], [1.308, 5.589, 15.965], [-2.863, 6.58, 16.07], [-2.772, 4.5, 16.179], [1.039, 1.718, 16.119], [-0.913, 7.245, 16.125], [3.003, 4.423, 16.339], [0.106, 4.463, 17.855], [-3.757, 7.181, 17.869], [-1.816, 1.742, 17.892], [-5.666, 4.464, 17.897], [-3.754, 5.149, 17.848], [0.112, 2.413, 17.83], [-1.83, 7.862, 17.844], [2.036, 5.135, 17.993], [-1.817, 3.779, 17.837], [-5.676, 6.504, 17.816], [0.088, 6.514, 17.804], [-3.726, 9.2, 17.985], [-2.79, 4.47, 19.51], [1.091, 1.736, 19.503], [-0.858, 7.173, 19.505], [2.995, 4.424, 19.663], [0.132, 4.425, 21.163], [-3.786, 7.207, 21.205], [-1.794, 1.734, 21.118], [-5.708, 4.471, 21.228], [-3.74, 5.136, 21.184], [0.139, 2.388, 21.204], [-1.829, 7.859, 21.173], [2.046, 5.126, 21.367], [-1.808, 3.777, 21.146], [-5.703, 6.508, 21.229], [0.118, 6.485, 21.172], [-3.794, 9.261, 21.41], [-2.739, 4.418, 22.847], [1.095, 1.771, 22.95], [-0.857, 7.214, 22.867], [2.996, 4.435, 23.323]]}}], "notes_on_the_results": {"notes": ["in its cell the two crystals have mixed, so the interface isn't abrupt: the barrier there is that of the mixed layer found, and not of the contact's own crystal and face, and the interface energy includes the heat of that reaction, as far as this thin cell and short search let it go", "the search could add or remove atoms at the chemical potentials given, as if from a reservoir, and the interface energy includes what that gained; had the two crystals been their only source, with pure elements left over, the same cells would give 0.23 J/m², or less if those elements reacted in turn"]}, "run_times": ["structure search with the learned potential PET-MAD, 3 runs (148 to 183 atoms): 679 to 1,033 s each on 16 vCPUs (AMD EPYC, Intel Xeon).", "r²SCAN relaxation in our DFT code (149 atoms): 308 s on 16 vCPUs (Intel Xeon).", "r²SCAN single point in our DFT code (149 atoms): 674 s on 16 vCPUs (Intel Xeon)."]}